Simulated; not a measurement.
{"material": "amorphous SiO₂/largely crystalline HfO₂ with an oxide layer of 50% Tm and 50% Zr", "family": "dipole layers between amorphous silica and largely crystalline hafnia", "design": {"dopant": "Tm", "codopant": "Zr", "share": 50}, "added_cations_1e14_per_cm2": {"Tm": 3.63, "Zr": 3.63}, "method": "Learned potentials made this structure. NEP89 quenched the two films, and PET-MAD relaxed them, and then, with every mass set to 25 u, melted the middle of the stack at 5000 K, held it at 3200 K for 4.5 ps, cooled it to 1400 K in 9 ps and then to 100 K, and relaxed it. r²SCAN in our DFT code at 500 eV (PAW, Γ point, dipole correction) then relaxed it for up to 12 steps, towards 0.12 eV/Å. Atoms tagged 0 stayed where the potentials put them, and those tagged 2 moved as one body. The undoped stacks' and crystalline oxides' values were calculated beforehand in our DFT code, with the same PAW files. A threshold shift is the vacuum step of a blank, which is the same stack with a layer of HfO₂, less this stack's. The learned potential is poor for open 4f shells, so it melted Lu in place of Tm, and only the DFT relaxation tells the two apart. There Tm is trivalent, with its 4f electrons held in the core, so their levels are left out of the gap.", "check_against_measurements": "This method missed its check: for six elements, differences between mean shifts were 0.32 V off, where 0.25 was allowed and predicting no change gives 0.44. That supports a large change's direction, and not its size. The other quantities are unchecked. No measured shift was compared for Tm. No measured shift was compared for Zr.", "limits": "There is no silicon channel, gate metal or fixed charge, and the layer was put at the interface by hand. The potentials have no explicit long-range electrostatics. PET-MAD's energies favour large dipoles more than r²SCAN's do, so it probably exaggerates differences between layers. The slab's free faces can set its gap. The melt's height is fixed by an assumed volume for each oxide, which the added thickness mostly repeats.", "note": "This is one small glass. Its step scatters from glass to glass by 0.6 to 1.2 V, depending on the layer, so only the mean of many is a prediction. A state's shares are as our DFT code divides it among the atoms, and another division would give other shares.", "caution": "Some of these results are doubtful; see the notes after them.", "zero_of_the_shifts": "The blank only adds HfO₂ to HfO₂, which should shift nothing, yet its vacuum step lies 0.26 ± 0.05 V from that of the stack with no layer, for an unknown cause. So the zero of these shifts is unsure by about that much, and those from the blank were mostly more negative than the measured ones. This layer's mean shift is negative from the blank and positive from the stack with no layer, so the calculation doesn't show which way it moves a threshold.", "threshold_shift_of_all_cells_V": {"mean": -0.135, "standard_error": 0.071, "cells": 128, "mean_from_the_stack_with_no_layer": 0.13}, "r2SCAN": {"vacuum_step_hafnia_less_silica_eV": -1.313, "slab_gap_eV": 4.29, "highest_filled_state_shares": {"Si": 0.0, "O": 0.96, "Hf": 0.04, "Zr": 0.0, "Tm": 0.0}, "lowest_empty_state_shares": {"Si": 0.02, "O": 0.36, "Hf": 0.07, "Zr": 0.53, "Tm": 0.02}, "threshold_shift_V": -0.62, "largest_force_left_eV_per_angstrom": 0.11, "dopants": {"Tm": {"effective_coordination_number": 5.61, "oxygen_bond_angstrom": 2.24, "share_of_its_oxygens_on_Si": 0.16, "share_of_its_oxygens_on_Hf": 0.68}, "Zr": {"effective_coordination_number": 4.79, "oxygen_bond_angstrom": 2.058, "share_of_its_oxygens_on_Si": 0.44, "share_of_its_oxygens_on_Hf": 0.38}}, "Si_O_Si_bridges": 42, "oxygens_on_one_Si": 12, "O_O_bonds": 0}, "structure_from_the_learned_potentials": {"cell_angstrom": [10.5, 10.5, 29.0], "elements": "Si O O O O Si Si O O O Si O Si O O Si Si O Si Si O O O O O O O Si O O Si O O O O O O O Si O Si Si O O Si O Si O O O O Si O O O O Si O O O Si O O Si O O Si O O Si Si Si O Hf Hf O O O O O O O O Hf O Hf O O O O O Hf O Hf O Hf O O O O O Hf Hf O O Hf Hf O O O O O Hf Hf O O O O Hf Hf O O O O Hf Hf O O O O Hf Hf O O Hf Hf O Hf Hf O O O Hf O Zr Zr O O O O O Zr O O O Tm O O O O Zr O Tm O Tm Tm", "tags": "0000010110110111001010101011001011000011011001010110110111100001101001002212221211111122212121211221211122121112221111221221121112222221122122111111111111111111111111", "positions_angstrom": [[2.89, 8.423, 5.709], [7.888, 6.806, 6.057], [8.286, 2.009, 7.035], [9.665, 8.575, 5.561], [4.387, 8.602, 5.134], [9.369, 3.721, 12.189], [6.776, 9.222, 8.59], [4.116, 3.506, 9.709], [8.724, 7.113, 16.389], [8.072, 8.752, 7.727], [9.574, 0.624, 12.479], [10.344, 6.133, 10.426], [1.938, 3.24, 6.776], [6.914, 10.3, 9.775], [8.925, 7.943, 13.645], [8.989, 5.372, 9.851], [1.843, 8.073, 8.25], [3.144, 2.26, 6.296], [7.642, 8.854, 13.11], [1.388, 6.0, 6.251], [5.862, 1.924, 10.488], [4.971, 0.527, 5.544], [1.819, 0.097, 9.817], [1.742, 9.541, 5.352], [9.11, 3.868, 10.545], [8.966, 5.626, 8.245], [7.656, 5.98, 10.46], [9.508, 8.491, 16.741], [0.643, 9.047, 7.709], [0.4, 2.81, 6.472], [0.653, 1.18, 9.928], [2.182, 4.626, 6.013], [4.327, 10.122, 10.042], [8.393, 4.692, 13.012], [7.006, 9.18, 5.299], [5.868, 2.868, 5.988], [1.496, 6.551, 7.782], [10.315, 5.756, 5.953], [2.866, 9.592, 10.521], [6.25, 7.87, 9.371], [8.16, 8.385, 6.132], [5.651, 0.319, 10.716], [9.358, 2.218, 12.826], [10.125, 0.452, 6.081], [8.85, 5.644, 6.622], [1.5, 2.475, 10.53], [0.329, 9.528, 6.171], [2.353, 8.184, 9.791], [4.987, 1.571, 8.047], [3.598, 5.255, 14.402], [1.66, 6.786, 12.345], [9.874, 1.693, 7.053], [10.023, 0.671, 10.935], [5.453, 0.044, 12.288], [2.157, 7.042, 5.274], [5.148, 6.206, 11.181], [6.472, 7.032, 10.724], [2.309, 4.944, 10.762], [8.181, 10.312, 12.628], [5.635, 9.435, 7.464], [4.702, 1.822, 6.455], [6.578, 3.609, 8.35], [3.113, 8.473, 7.326], [0.951, 5.595, 11.473], [0.153, 10.27, 13.323], [1.97, 3.516, 8.361], [2.507, 3.571, 9.857], [10.328, 1.296, 8.538], [8.047, 4.34, 6.158], [5.427, 2.705, 9.147], [7.188, 3.207, 6.88], [5.518, 9.542, 5.85], [3.462, 2.133, 22.039], [10.461, 0.663, 23.432], [10.451, 9.849, 19.696], [6.957, 2.133, 22.043], [5.206, 4.62, 23.809], [5.212, 7.061, 23.86], [5.42, 3.449, 20.184], [5.213, 9.87, 23.805], [2.384, 1.256, 16.638], [5.427, 5.935, 19.467], [7.292, 4.189, 18.135], [3.673, 4.452, 19.454], [6.768, 5.882, 15.18], [1.571, 1.974, 18.427], [10.458, 4.661, 21.852], [10.456, 7.384, 22.046], [10.467, 9.912, 21.848], [8.365, 0.631, 19.197], [1.714, 9.867, 23.803], [2.214, 9.67, 16.535], [3.459, 4.661, 21.853], [3.781, 0.161, 19.888], [10.459, 2.135, 22.046], [9.387, 4.51, 17.722], [1.954, 3.437, 19.867], [3.46, 7.382, 22.049], [8.707, 4.62, 23.807], [3.616, 9.768, 18.123], [6.964, 7.38, 22.04], [0.811, 6.791, 19.062], [6.952, 9.552, 19.667], [5.727, 0.73, 19.897], [1.714, 1.809, 23.855], [3.462, 0.663, 23.43], [4.568, 1.445, 16.742], [8.706, 7.065, 23.866], [4.944, 2.962, 15.648], [6.498, 9.05, 14.27], [0.691, 5.474, 17.52], [3.466, 9.907, 21.848], [6.96, 5.914, 23.436], [8.708, 3.25, 22.334], [4.247, 10.328, 15.523], [3.637, 4.7, 17.418], [0.255, 8.988, 15.803], [9.133, 4.282, 15.805], [6.959, 0.665, 23.434], [8.709, 8.5, 22.331], [1.369, 8.499, 20.157], [1.707, 4.617, 23.808], [8.714, 9.873, 23.799], [5.025, 8.835, 20.26], [7.272, 5.257, 19.865], [1.709, 8.498, 22.331], [3.767, 1.958, 18.623], [9.167, 5.908, 19.288], [0.403, 6.494, 14.729], [5.207, 1.813, 23.862], [5.209, 3.252, 22.334], [5.213, 8.498, 22.332], [1.703, 7.059, 23.861], [6.96, 9.91, 21.851], [10.455, 5.913, 23.437], [4.372, 9.519, 13.631], [1.723, 0.654, 19.928], [1.71, 3.251, 22.332], [3.457, 5.912, 23.439], [10.122, 8.317, 18.241], [8.708, 1.813, 23.861], [6.961, 4.658, 21.852], [6.878, 2.294, 19.316], [8.332, 3.386, 20.226], [8.824, 5.808, 14.622], [0.658, 8.356, 13.804], [2.854, 9.464, 12.133], [2.111, 7.762, 17.475], [6.965, 8.044, 11.889], [10.18, 2.72, 17.93], [2.657, 6.195, 19.547], [3.712, 6.154, 12.549], [0.356, 4.42, 12.409], [8.364, 9.62, 16.588], [4.668, 6.949, 16.496], [6.61, 7.908, 16.105], [2.454, 8.69, 14.733], [4.5, 7.594, 13.413], [6.397, 8.426, 18.15], [6.611, 1.55, 17.404], [5.045, 4.96, 15.826], [8.711, 8.757, 20.278], [4.277, 7.557, 18.566], [0.35, 0.236, 17.861], [2.134, 6.162, 16.058], [8.838, 1.07, 17.161]]}, "structure_after_r2SCAN": {"cell_angstrom": [10.5, 10.5, 29.0], "elements": "Si O O O O Si Si O O O Si O Si O O Si Si O Si Si O O O O O O O Si O O Si O O O O O O O Si O Si Si O O Si O Si O O O O Si O O O O Si O O O Si O O Si O O Si O O Si Si Si O Hf Hf O O O O O O O O Hf O Hf O O O O O Hf O Hf O Hf O O O O O Hf Hf O O Hf Hf O O O O O Hf Hf O O O O Hf Hf O O O O Hf Hf O O O O Hf Hf O O Hf Hf O Hf Hf O O O Hf O Zr Zr O O O O O Zr O O O Tm O O O O Zr O Tm O Tm Tm", "tags": "0000010110110111001010101011001011000011011001010110110111100001101001002212221211111122212121211221211122121112221111221221121112222221122122111111111111111111111111", "positions_angstrom": [[2.89, 8.423, 5.709], [7.888, 6.806, 6.057], [8.286, 2.009, 7.035], [9.665, 8.575, 5.561], [4.387, 8.602, 5.134], [9.424, 3.786, 12.14], [6.776, 9.222, 8.59], [4.123, 3.499, 9.702], [8.757, 7.28, 16.288], [8.072, 8.752, 7.727], [9.643, 0.665, 12.419], [10.432, 6.185, 10.363], [1.938, 3.24, 6.776], [6.961, 10.31, 9.756], [8.948, 8.042, 13.537], [9.055, 5.433, 9.841], [1.843, 8.073, 8.25], [3.144, 2.26, 6.296], [7.663, 8.951, 13.028], [1.388, 6.0, 6.251], [5.91, 1.944, 10.455], [4.971, 0.527, 5.544], [1.962, 0.209, 9.65], [1.742, 9.541, 5.352], [9.167, 3.925, 10.503], [8.966, 5.626, 8.245], [7.785, 6.101, 10.5], [9.538, 8.666, 16.618], [0.643, 9.047, 7.709], [0.4, 2.81, 6.472], [0.72, 1.191, 9.881], [2.182, 4.626, 6.013], [4.406, 10.09, 10.017], [8.436, 4.728, 12.971], [7.006, 9.18, 5.299], [5.868, 2.868, 5.988], [1.496, 6.551, 7.782], [10.315, 5.756, 5.953], [2.901, 9.663, 10.453], [6.247, 7.862, 9.343], [8.16, 8.385, 6.132], [5.7, 0.343, 10.683], [9.445, 2.265, 12.702], [10.125, 0.452, 6.081], [8.85, 5.644, 6.622], [1.502, 2.504, 10.537], [0.329, 9.528, 6.171], [2.34, 8.242, 9.788], [4.987, 1.571, 8.047], [3.668, 5.405, 14.338], [1.725, 6.858, 12.277], [9.874, 1.693, 7.053], [10.168, 0.57, 10.904], [5.472, 0.151, 12.255], [2.157, 7.042, 5.274], [5.26, 6.154, 11.16], [6.523, 7.065, 10.708], [2.356, 4.973, 10.728], [8.221, 10.403, 12.551], [5.635, 9.435, 7.464], [4.702, 1.822, 6.455], [6.578, 3.609, 8.35], [3.113, 8.473, 7.326], [1.016, 5.659, 11.432], [0.193, 10.379, 13.345], [1.97, 3.516, 8.361], [2.52, 3.581, 9.849], [10.328, 1.296, 8.538], [8.047, 4.34, 6.158], [5.432, 2.714, 9.134], [7.188, 3.207, 6.88], [5.518, 9.542, 5.85], [3.458, 2.4, 21.867], [10.457, 0.929, 23.26], [10.448, 10.103, 19.53], [6.953, 2.399, 21.871], [5.203, 4.886, 23.636], [5.208, 7.328, 23.687], [5.43, 3.718, 20.013], [5.209, 10.136, 23.633], [2.378, 1.458, 16.473], [5.387, 6.189, 19.31], [7.24, 4.434, 17.953], [3.641, 4.682, 19.32], [6.804, 6.04, 15.072], [1.565, 2.204, 18.254], [10.454, 4.927, 21.68], [10.452, 7.65, 21.874], [10.463, 10.178, 21.675], [8.362, 0.891, 19.03], [1.71, 10.133, 23.631], [2.208, 9.864, 16.41], [3.455, 4.928, 21.681], [3.768, 0.43, 19.739], [10.456, 2.402, 21.873], [9.387, 4.715, 17.657], [1.93, 3.667, 19.716], [3.456, 7.648, 21.877], [8.704, 4.887, 23.635], [3.612, 10.024, 17.977], [6.96, 7.646, 21.868], [0.791, 7.017, 18.976], [6.944, 9.83, 19.51], [5.712, 1.003, 19.747], [1.71, 2.075, 23.683], [3.458, 0.929, 23.258], [4.548, 1.617, 16.605], [8.702, 7.331, 23.694], [4.936, 3.155, 15.552], [6.513, 9.159, 14.176], [0.675, 5.698, 17.438], [3.462, 10.173, 21.676], [6.956, 6.18, 23.264], [8.704, 3.517, 22.162], [4.227, 10.495, 15.388], [3.582, 4.92, 17.287], [0.296, 9.108, 15.686], [9.137, 4.445, 15.745], [6.955, 0.931, 23.262], [8.705, 8.766, 22.159], [1.378, 8.758, 20.006], [1.703, 4.883, 23.635], [8.71, 10.14, 23.627], [5.014, 9.108, 20.102], [7.212, 5.501, 19.7], [1.705, 8.764, 22.159], [3.752, 2.208, 18.466], [9.112, 6.156, 19.167], [0.425, 6.614, 14.623], [5.204, 2.08, 23.69], [5.205, 3.519, 22.162], [5.209, 8.765, 22.16], [1.7, 7.325, 23.689], [6.956, 10.176, 21.678], [10.451, 6.179, 23.265], [4.359, 9.62, 13.547], [1.708, 0.91, 19.768], [1.706, 3.517, 22.16], [3.453, 6.178, 23.267], [10.135, 8.532, 18.122], [8.704, 2.079, 23.689], [6.957, 4.924, 21.68], [6.873, 2.543, 19.14], [8.333, 3.644, 20.028], [8.855, 5.938, 14.529], [0.716, 8.438, 13.707], [2.817, 9.618, 12.067], [2.134, 7.98, 17.387], [6.955, 8.161, 11.815], [10.174, 2.917, 17.8], [2.638, 6.423, 19.43], [3.777, 6.189, 12.475], [0.402, 4.497, 12.37], [8.403, 9.804, 16.442], [4.69, 7.128, 16.385], [6.654, 8.074, 16.02], [2.493, 8.742, 14.666], [4.514, 7.721, 13.208], [6.375, 8.702, 18.012], [6.596, 1.727, 17.253], [5.11, 5.137, 15.77], [8.701, 9.032, 20.112], [4.247, 7.81, 18.448], [0.358, 0.448, 17.682], [2.2, 6.361, 15.988], [8.826, 1.289, 16.979]]}, "notes_on_the_results": {"known_limit": "Where our DFT code holds a lanthanide's 4f shell in the core, it uses pslibrary's PAW files with an added f projector. That projector was set by agreement with VASP, so a repeat in VASP isn't wholly independent. "}, "run_times": ["melt and quench of 2 cells with the learned potential PET-MAD, 64 runs (166 atoms): 2,627 to 6,850 s each on 4 vCPUs (AMD EPYC, Intel Xeon).", "r²SCAN relaxation in our DFT code, 128 runs (166 atoms): 137 to 1,995 s each on 16 vCPUs (AMD EPYC, Intel Xeon).", "HSE06 single point in our DFT code, 4 runs (166 atoms): 693 to 1,357 s each on 16 vCPUs (AMD EPYC, Intel Xeon)."]}